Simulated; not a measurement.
{"material": "amorphous Hf₁O₁.₇₁N₀.₁₉ on Si", "family": "amorphous insulators on silicon, germanium and other cubic channels", "design": {"channel": "Si", "host": "Hf", "guest": null, "share": 0.5, "nitrogen": 0.1}, "what": "one periodic stack of amorphous Hf₁O₁.₇₁N₀.₁₉ and Si(001), with two interfaces", "formula": "Hf38N8O80Si88", "method": "A stack is periodic, with two abrupt interfaces on Si(001), and has no native oxide, interlayer, hydrogen or fixed charge. The insulator has just enough extra anions to take the electrons of the faces' cut bonds. The insulator was melted and quenched between the faces by the learned potential PET-MAD, with every mass set to 25 u, under restraints that keep the channel whole, its back bonds free of anions, the anions apart and the film unpolarised. Then r²SCAN relaxed it for up to about eight steps at one k-point, with the channel's inner planes held, and lined up the two sides by the potentials at their atoms. The insulator's edges are medians over 6 cells of the glass alone, which PET-MAD quenched and r²SCAN relaxed. They are from PBE0 with 1/ε∞ of exact exchange, in one snapshot of PET-MAD's zero-point and 300 K vibrations. The channel's edges are HSE06's at r²SCAN's lattice, with the valence edge raised as spin–orbit coupling raises r²SCAN's. The code is our DFT code, but for the channel's lattice and spin–orbit shift and the glass's ε∞, which are VASP's.", "check_against_measurements": {"summary": "This method failed its check, against internal photoemission from one group on 12 channels and photoemission from seven groups on silicon. Between channels, a change in the insulator's conduction edge over the channel's valence edge was 0.68 eV off (root mean square), where 0.5 was allowed and predicting no change gives 0.70. A change of insulator was 0.69 eV off for electrons, against 0.64, and 0.87 for holes, against 0.92. Without silica, both were about twice as far off as predicting no change. Against internal photoemission, the conduction edges of insulators other than silica lay 0.5 eV too low on silicon, on average, and 0.5 eV too high on germanium. Barriers for holes were 0.7 eV too high on average, and Al₂O₃'s and HfO₂'s on silicon 0.9 to 2.3 eV too high. Nine of the alloy channels weren't compared, SiGe among them. The channel's gap, which the barrier for electrons subtracts, is unchecked, as are the density, the permittivity and the bonds.", "properties": {}}, "caveats": ["The potential feels no long-range field, and it sets where the ions near the interface end up, and so the interface's dipole. Melting eight pairs again in r²SCAN moved their mean barriers by up to 0.7 eV, and the standard errors leave that out.", "A stack has a gap if r²SCAN gives it over 0.3 eV at its one k-point. The others are averaged in, and the mean is unsound if they are the majority.", "By our own rule, a cell is partly crystallised if its cations' strongest Bragg peak is over half a perfect crystal's. Glassy ones have 0.15 to 0.4 of it, and some lie between.", "The hybrid's gaps of these glasses can miss those of real films by about 2 eV either way. Silica's is 9.9 eV against a measured 8.9 (Afanas'ev and Stesmans, 2000)."], "against_photoemission": "This very pair wasn't compared. In the check's HfO₂ on Si, the insulator's conduction edge over the channel's valence edge is 0.65 eV below the median of 3 series of measurements (whose values span 0.1 eV), and the barrier for holes is 1.12 eV above the median of 6 series of measurements (whose values span 0.6 eV). Nitrogen moves the valence edge, and this design may miss by another amount.", "this_stack": {"electron_barrier_ev": 1.481, "hole_barrier_ev": 2.697, "r2scan_gap_at_one_k_point_ev": 1.088}, "mean_of_all_stacks": {"electron_barrier_ev": 1.387, "hole_barrier_ev": 2.792, "percent_with_a_gap": 100.0}, "partly_crystallised": false, "strongest_bragg_peak_of_the_cations": 0.304, "mean_atom_of_the_channel_faces": {"bonds_to_insulator_anions": 2.0, "bonds_to_insulator_cations": 0.0, "bonds_along_the_face": 0.0, "share_with_under_four_bonds": 0.0}, "largest_force_left_ev_angstrom": 0.18, "quench_ps": 13.8, "structure_from_learned_potential": {"lattice_angstrom": [[10.88, 0.0, 0.0], [0.0, 10.88, 0.0], [0.0, 0.0, 29.751]], "sites_fractional": [["Si", 0.9907, 0.9699, 0.4639], ["Si", 0.2763, 0.2712, 0.46], ["Si", 0.9691, 0.4733, 0.4585], ["Si", 0.2704, 0.773, 0.456], ["Si", 0.4866, 0.9733, 0.4573], ["Si", 0.7564, 0.269, 0.4597], ["Si", 0.476, 0.4857, 0.4654], ["Si", 0.7834, 0.7602, 0.4599], ["Si", 0.1265, 0.374, 0.4157], ["Si", 0.38, 0.125, 0.4139], ["Si", 0.1268, 0.8775, 0.411], ["Si", 0.3738, 0.6213, 0.4146], ["Si", 0.6194, 0.3814, 0.4145], ["Si", 0.875, 0.1198, 0.4189], ["Si", 0.6331, 0.867, 0.4146], ["Si", 0.8786, 0.6214, 0.4102], ["Si", 0.9995, 0.2462, 0.3695], ["Si", 0.2515, 0.0047, 0.3664], ["Si", 0.0028, 0.7497, 0.3656], ["Si", 0.2472, 0.4998, 0.3676], ["Si", 0.5016, 0.2512, 0.3671], ["Si", 0.7518, 0.9995, 0.3685], ["Si", 0.5018, 0.7464, 0.3679], ["Si", 0.7465, 0.5004, 0.3662], ["Si", 0.125, 0.125, 0.32], ["Si", 0.375, 0.375, 0.32], ["Si", 0.125, 0.625, 0.32], ["Si", 0.375, 0.875, 0.32], ["Si", 0.625, 0.125, 0.32], ["Si", 0.875, 0.375, 0.32], ["Si", 0.625, 0.625, 0.32], ["Si", 0.875, 0.875, 0.32], ["Si", 0.0, 0.0, 0.2743], ["Si", 0.25, 0.25, 0.2743], ["Si", 0.0, 0.5, 0.2743], ["Si", 0.25, 0.75, 0.2743], ["Si", 0.5, 0.0, 0.2743], ["Si", 0.75, 0.25, 0.2743], ["Si", 0.5, 0.5, 0.2743], ["Si", 0.75, 0.75, 0.2743], ["Si", 0.125, 0.375, 0.2286], ["Si", 0.375, 0.125, 0.2286], ["Si", 0.125, 0.875, 0.2286], ["Si", 0.375, 0.625, 0.2286], ["Si", 0.625, 0.375, 0.2286], ["Si", 0.875, 0.125, 0.2286], ["Si", 0.625, 0.875, 0.2286], ["Si", 0.875, 0.625, 0.2286], ["Si", 0.0, 0.25, 0.1828], ["Si", 0.25, 0.0, 0.1828], ["Si", 0.0, 0.75, 0.1828], ["Si", 0.25, 0.5, 0.1828], ["Si", 0.5, 0.25, 0.1828], ["Si", 0.75, 0.0, 0.1828], ["Si", 0.5, 0.75, 0.1828], ["Si", 0.75, 0.5, 0.1828], ["Si", 0.125, 0.125, 0.1371], ["Si", 0.375, 0.375, 0.1371], ["Si", 0.125, 0.625, 0.1371], ["Si", 0.375, 0.875, 0.1371], ["Si", 0.625, 0.125, 0.1371], ["Si", 0.875, 0.375, 0.1371], ["Si", 0.625, 0.625, 0.1371], ["Si", 0.875, 0.875, 0.1371], ["Si", 0.9997, 0.0008, 0.0915], ["Si", 0.2491, 0.2536, 0.0919], ["Si", 0.9947, 0.5075, 0.0909], ["Si", 0.244, 0.7552, 0.0885], ["Si", 0.4984, 0.0028, 0.0906], ["Si", 0.7489, 0.2515, 0.0873], ["Si", 0.5022, 0.4979, 0.0906], ["Si", 0.7453, 0.7551, 0.0945], ["Si", 0.1306, 0.3898, 0.0477], ["Si", 0.3682, 0.1243, 0.0451], ["Si", 0.1104, 0.8784, 0.0406], ["Si", 0.3809, 0.6302, 0.0468], ["Si", 0.6211, 0.3773, 0.0388], ["Si", 0.8863, 0.1281, 0.0437], ["Si", 0.6341, 0.8833, 0.0476], ["Si", 0.8628, 0.636, 0.0476], ["Si", 0.0295, 0.2507, 0.0013], ["Si", 0.2179, 0.0292, 0.998], ["Si", 0.9567, 0.7705, 0.9954], ["Si", 0.2737, 0.4963, 0.9995], ["Si", 0.4636, 0.2683, 0.9972], ["Si", 0.7741, 0.9873, 0.9992], ["Si", 0.5251, 0.7413, 0.0047], ["Si", 0.7272, 0.5354, 0.9974], ["O", 0.5176, 0.5436, 0.5136], ["O", 0.2075, 0.7561, 0.6127], ["N", 0.3474, 0.3816, 0.8644], ["O", 0.3247, 0.7759, 0.7087], ["O", 0.5664, 0.782, 0.6813], ["Hf", 0.0406, 0.3371, 0.639], ["O", 0.6137, 0.8623, 0.7935], ["Hf", 0.5518, 0.5816, 0.5789], ["O", 0.6743, 0.3836, 0.7064], ["O", 0.196, 0.3172, 0.6768], ["O", 0.4757, 0.2132, 0.9457], ["O", 0.3976, 0.9142, 0.7705], ["Hf", 0.2567, 0.2447, 0.7357], ["Hf", 0.276, 0.573, 0.8839], ["N", 0.9083, 0.3845, 0.6887], ["O", 0.1669, 0.4725, 0.6159], ["O", 0.1827, 0.1089, 0.7776], ["Hf", 0.3374, 0.4145, 0.6355], ["O", 0.8138, 0.1021, 0.8829], ["O", 0.7312, 0.6728, 0.6025], ["O", 0.7114, 0.4605, 0.571], ["O", 0.1413, 0.4072, 0.8977], ["Hf", 0.5147, 0.8028, 0.8975], ["O", 0.9146, 0.0918, 0.7878], ["O", 0.4727, 0.8121, 0.9602], ["O", 0.9238, 0.6247, 0.7758], ["O", 0.2823, 0.0695, 0.7032], ["O", 0.5534, 0.3771, 0.7757], ["O", 0.4373, 0.1721, 0.7773], ["O", 0.3974, 0.9049, 0.8656], ["Hf", 0.7892, 0.9417, 0.7859], ["Hf", 0.9908, 0.977, 0.6546], ["Hf", 0.507, 0.7707, 0.7462], ["O", 0.8202, 0.8535, 0.728], ["Hf", 0.2179, 0.9299, 0.7531], ["O", 0.037, 0.2338, 0.585], ["O", 0.6375, 0.609, 0.7485], ["Hf", 0.0637, 0.0915, 0.8319], ["O", 0.821, 0.3421, 0.7776], ["O", 0.8021, 0.9572, 0.6391], ["Hf", 0.6249, 0.2872, 0.5674], ["O", 0.4169, 0.6228, 0.7675], ["Hf", 0.7662, 0.4649, 0.6461], ["O", 0.2473, 0.562, 0.9516], ["Hf", 0.7484, 0.7656, 0.6599], ["O", 0.1608, 0.9232, 0.8213], ["Hf", 0.1557, 0.38, 0.823], ["O", 0.2919, 0.4024, 0.7692], ["O", 0.9833, 0.5348, 0.508], ["Hf", 0.9725, 0.5051, 0.9301], ["Hf", 0.03, 0.7007, 0.8309], ["O", 0.1714, 0.7388, 0.8834], ["Hf", 0.497, 0.3015, 0.8336], ["O", 0.957, 0.7832, 0.6535], ["Hf", 0.799, 0.5126, 0.7455], ["O", 0.3994, 0.9402, 0.6322], ["O", 0.0849, 0.3119, 0.7617], ["Hf", 0.6258, 0.1352, 0.9074], ["O", 0.7537, 0.6865, 0.5067], ["O", 0.036, 0.9854, 0.8921], ["N", 0.6584, 0.2949, 0.8701], ["O", 0.6954, 0.0781, 0.9665], ["Hf", 0.6075, 0.2179, 0.7404], ["O", 0.5848, 0.5288, 0.6521], ["O", 0.0607, 0.9885, 0.5135], ["O", 0.3832, 0.8673, 0.4691], ["Hf", 0.9318, 0.2432, 0.7304], ["Hf", 0.7012, 0.1056, 0.6498], ["O", 0.8674, 0.3663, 0.4701], ["Hf", 0.1693, 0.1307, 0.5608], ["O", 0.8852, 0.8654, 0.475], ["O", 0.738, 0.2685, 0.6213], ["O", 0.1314, 0.7487, 0.7671], ["N", 0.1728, 0.5608, 0.8197], ["O", 0.6191, 0.6362, 0.9839], ["Hf", 0.4642, 0.9499, 0.5646], ["N", 0.8622, 0.8792, 0.9684], ["O", 0.981, 0.3365, 0.9614], ["Hf", 0.2432, 0.5922, 0.7484], ["O", 0.4748, 0.1315, 0.8652], ["Hf", 0.8566, 0.9296, 0.8967], ["O", 0.1424, 0.1582, 0.981], ["O", 0.0012, 0.153, 0.6748], ["O", 0.6888, 0.2415, 0.5082], ["O", 0.5346, 0.0121, 0.5074], ["O", 0.2983, 0.1984, 0.6055], ["Hf", 0.1356, 0.8411, 0.553], ["Hf", 0.2754, 0.275, 0.9128], ["O", 0.2189, 0.2116, 0.5051], ["O", 0.3859, 0.5885, 0.6095], ["O", 0.479, 0.3808, 0.5878], ["O", 0.7989, 0.5061, 0.9512], ["O", 0.3798, 0.3722, 0.4767], ["Hf", 0.3941, 0.1133, 0.6548], ["O", 0.5015, 0.7758, 0.5814], ["Hf", 0.5166, 0.4857, 0.7195], ["O", 0.5618, 0.1069, 0.5979], ["Hf", 0.9793, 0.7377, 0.7221], ["O", 0.6507, 0.9311, 0.8899], ["O", 0.5562, 0.0878, 0.691], ["O", 0.7693, 0.1519, 0.7105], ["Hf", 0.8597, 0.5978, 0.5508], ["O", 0.9975, 0.2651, 0.8438], ["O", 0.0669, 0.9153, 0.7119], ["O", 0.2129, 0.1411, 0.8754], ["Hf", 0.5013, 0.0164, 0.8124], ["O", 0.3477, 0.3667, 0.9817], ["N", 0.6682, 0.1103, 0.7969], ["Hf", 0.2149, 0.9183, 0.8884], ["O", 0.2592, 0.9667, 0.951], ["O", 0.1057, 0.6147, 0.6953], ["Hf", 0.07, 0.6329, 0.6278], ["O", 0.9525, 0.5782, 0.8704], ["O", 0.9335, 0.5005, 0.6089], ["Hf", 0.8025, 0.2321, 0.8323], ["O", 0.2047, 0.7424, 0.504], ["O", 0.4295, 0.2947, 0.6899], ["O", 0.0072, 0.6632, 0.9614], ["N", 0.8255, 0.6164, 0.6889], ["O", 0.4424, 0.644, 0.8801], ["O", 0.091, 0.9829, 0.6012], ["N", 0.8845, 0.8479, 0.8351], ["Hf", 0.3797, 0.7549, 0.6433], ["O", 0.3488, 0.5296, 0.691], ["O", 0.9957, 0.7192, 0.5695], ["O", 0.2877, 0.9655, 0.5519]]}, "structure_after_r2scan": {"lattice_angstrom": [[10.88, 0.0, 0.0], [0.0, 10.88, 0.0], [0.0, 0.0, 29.751]], "sites_fractional": [["Si", 0.9854, 0.9695, 0.4609], ["Si", 0.2728, 0.2693, 0.4577], ["Si", 0.9654, 0.4731, 0.4568], ["Si", 0.265, 0.7732, 0.454], ["Si", 0.4821, 0.9725, 0.4557], ["Si", 0.7521, 0.2692, 0.4577], ["Si", 0.4709, 0.4846, 0.4636], ["Si", 0.7797, 0.7592, 0.4568], ["Si", 0.1239, 0.3742, 0.415], ["Si", 0.3779, 0.1245, 0.4128], ["Si", 0.1237, 0.8787, 0.4095], ["Si", 0.37, 0.6211, 0.414], ["Si", 0.6164, 0.3826, 0.4137], ["Si", 0.8712, 0.12, 0.4181], ["Si", 0.6295, 0.8673, 0.4136], ["Si", 0.8769, 0.6206, 0.4088], ["Si", 0.9978, 0.2459, 0.3688], ["Si", 0.251, 0.0039, 0.3654], ["Si", 0.0017, 0.7488, 0.3647], ["Si", 0.2459, 0.4985, 0.3667], ["Si", 0.5006, 0.2508, 0.3664], ["Si", 0.7505, 0.9984, 0.3677], ["Si", 0.4996, 0.7456, 0.3673], ["Si", 0.7454, 0.4992, 0.3654], ["Si", 0.125, 0.125, 0.32], ["Si", 0.375, 0.375, 0.32], ["Si", 0.125, 0.625, 0.32], ["Si", 0.375, 0.875, 0.32], ["Si", 0.625, 0.125, 0.32], ["Si", 0.875, 0.375, 0.32], ["Si", 0.625, 0.625, 0.32], ["Si", 0.875, 0.875, 0.32], ["Si", 0.0, 0.0, 0.2743], ["Si", 0.25, 0.25, 0.2743], ["Si", 0.0, 0.5, 0.2743], ["Si", 0.25, 0.75, 0.2743], ["Si", 0.5, 0.0, 0.2743], ["Si", 0.75, 0.25, 0.2743], ["Si", 0.5, 0.5, 0.2743], ["Si", 0.75, 0.75, 0.2743], ["Si", 0.125, 0.375, 0.2286], ["Si", 0.375, 0.125, 0.2286], ["Si", 0.125, 0.875, 0.2286], ["Si", 0.375, 0.625, 0.2286], ["Si", 0.625, 0.375, 0.2286], ["Si", 0.875, 0.125, 0.2286], ["Si", 0.625, 0.875, 0.2286], ["Si", 0.875, 0.625, 0.2286], ["Si", 0.0, 0.25, 0.1828], ["Si", 0.25, 0.0, 0.1828], ["Si", 0.0, 0.75, 0.1828], ["Si", 0.25, 0.5, 0.1828], ["Si", 0.5, 0.25, 0.1828], ["Si", 0.75, 0.0, 0.1828], ["Si", 0.5, 0.75, 0.1828], ["Si", 0.75, 0.5, 0.1828], ["Si", 0.125, 0.125, 0.1371], ["Si", 0.375, 0.375, 0.1371], ["Si", 0.125, 0.625, 0.1371], ["Si", 0.375, 0.875, 0.1371], ["Si", 0.625, 0.125, 0.1371], ["Si", 0.875, 0.375, 0.1371], ["Si", 0.625, 0.625, 0.1371], ["Si", 0.875, 0.875, 0.1371], ["Si", 0.0011, 0.0003, 0.09], ["Si", 0.2521, 0.2485, 0.0922], ["Si", 0.9982, 0.5037, 0.0914], ["Si", 0.2479, 0.7519, 0.0878], ["Si", 0.5021, 0.9982, 0.0902], ["Si", 0.7512, 0.2491, 0.0879], ["Si", 0.5011, 0.4991, 0.0908], ["Si", 0.7465, 0.7546, 0.0931], ["Si", 0.1338, 0.384, 0.048], ["Si", 0.3706, 0.1175, 0.0453], ["Si", 0.1164, 0.8751, 0.0401], ["Si", 0.3818, 0.6265, 0.0427], ["Si", 0.6214, 0.3751, 0.0419], ["Si", 0.8849, 0.127, 0.0406], ["Si", 0.6348, 0.8813, 0.0434], ["Si", 0.8674, 0.6305, 0.0485], ["Si", 0.0391, 0.2448, 0.0003], ["Si", 0.2267, 0.0216, 0.9957], ["Si", 0.966, 0.7617, 0.9973], ["Si", 0.2776, 0.4797, 0.998], ["Si", 0.4715, 0.2609, 0.0008], ["Si", 0.7849, 0.9782, 0.9949], ["Si", 0.5334, 0.7315, 0.0007], ["Si", 0.7332, 0.5243, 0.0004], ["O", 0.5086, 0.5428, 0.5124], ["O", 0.1953, 0.7538, 0.6099], ["N", 0.3356, 0.3825, 0.874], ["O", 0.3163, 0.7584, 0.7056], ["O", 0.557, 0.7796, 0.6798], ["Hf", 0.0268, 0.3334, 0.6363], ["O", 0.6037, 0.8493, 0.7917], ["Hf", 0.5373, 0.5772, 0.5787], ["O", 0.6599, 0.3768, 0.703], ["O", 0.1842, 0.302, 0.6709], ["O", 0.5225, 0.1947, 0.9558], ["O", 0.3835, 0.9011, 0.7686], ["Hf", 0.2465, 0.2411, 0.7324], ["Hf", 0.2737, 0.5626, 0.8759], ["N", 0.8968, 0.3788, 0.6873], ["O", 0.1544, 0.4718, 0.6156], ["O", 0.1391, 0.1166, 0.7681], ["Hf", 0.3229, 0.4069, 0.6348], ["O", 0.843, 0.0953, 0.8694], ["O", 0.7159, 0.6721, 0.5996], ["O", 0.6979, 0.4586, 0.5694], ["O", 0.104, 0.4304, 0.8852], ["Hf", 0.5187, 0.7921, 0.8907], ["O", 0.9045, 0.0787, 0.7805], ["O", 0.4843, 0.7957, 0.954], ["O", 0.9156, 0.6182, 0.7732], ["O", 0.2774, 0.0653, 0.7026], ["O", 0.5377, 0.3632, 0.7742], ["O", 0.4339, 0.1487, 0.7741], ["O", 0.3921, 0.8927, 0.8643], ["Hf", 0.7821, 0.9335, 0.7869], ["Hf", 0.9805, 0.9736, 0.6517], ["Hf", 0.4987, 0.7612, 0.7446], ["O", 0.8125, 0.851, 0.7278], ["Hf", 0.204, 0.9422, 0.7525], ["O", 0.0308, 0.2332, 0.5816], ["O", 0.6296, 0.5992, 0.7466], ["Hf", 0.0327, 0.0873, 0.834], ["O", 0.7963, 0.3277, 0.7706], ["O", 0.7909, 0.9536, 0.6369], ["Hf", 0.6125, 0.2849, 0.5649], ["O", 0.4077, 0.612, 0.7649], ["Hf", 0.753, 0.4588, 0.6442], ["O", 0.2298, 0.5156, 0.947], ["Hf", 0.7375, 0.7627, 0.6568], ["O", 0.1698, 0.9518, 0.8225], ["Hf", 0.1377, 0.3659, 0.8187], ["O", 0.3008, 0.3341, 0.7871], ["O", 0.9752, 0.5334, 0.5067], ["Hf", 0.9747, 0.5104, 0.9293], ["Hf", 0.0136, 0.6892, 0.8292], ["O", 0.1587, 0.7302, 0.8788], ["Hf", 0.4561, 0.2918, 0.8318], ["O", 0.9428, 0.7804, 0.6516], ["Hf", 0.7928, 0.5046, 0.7415], ["O", 0.388, 0.94, 0.6296], ["O", 0.0864, 0.34, 0.7521], ["Hf", 0.6133, 0.1302, 0.9047], ["O", 0.748, 0.6855, 0.5034], ["O", 0.0385, 0.9798, 0.8952], ["N", 0.6403, 0.2813, 0.866], ["O", 0.7425, 0.0497, 0.9484], ["Hf", 0.603, 0.2082, 0.7397], ["O", 0.572, 0.5243, 0.6507], ["O", 0.0537, 0.9878, 0.5106], ["O", 0.3784, 0.8665, 0.4675], ["Hf", 0.9311, 0.2354, 0.7303], ["Hf", 0.6951, 0.1049, 0.6476], ["O", 0.8642, 0.3652, 0.4677], ["Hf", 0.1621, 0.1286, 0.5581], ["O", 0.8815, 0.8637, 0.472], ["O", 0.7299, 0.2662, 0.6175], ["O", 0.1178, 0.7612, 0.7673], ["N", 0.1716, 0.5545, 0.8121], ["O", 0.6315, 0.6267, 0.9823], ["Hf", 0.4545, 0.9481, 0.5625], ["N", 0.8726, 0.8643, 0.9688], ["O", 0.027, 0.3272, 0.9536], ["Hf", 0.2301, 0.6085, 0.7445], ["O", 0.4586, 0.1224, 0.8639], ["Hf", 0.8557, 0.9307, 0.899], ["O", 0.1505, 0.1516, 0.9791], ["O", 0.9875, 0.1495, 0.6715], ["O", 0.683, 0.2426, 0.506], ["O", 0.5288, 0.0116, 0.506], ["O", 0.2932, 0.1931, 0.6018], ["Hf", 0.1244, 0.8391, 0.5504], ["Hf", 0.21, 0.3042, 0.9179], ["O", 0.214, 0.2085, 0.5024], ["O", 0.3732, 0.5852, 0.6131], ["O", 0.4669, 0.3796, 0.5861], ["O", 0.8125, 0.4777, 0.9573], ["O", 0.3768, 0.3693, 0.4747], ["Hf", 0.3873, 0.1127, 0.6528], ["O", 0.486, 0.7717, 0.579], ["Hf", 0.5062, 0.4769, 0.7194], ["O", 0.5511, 0.1065, 0.5958], ["Hf", 0.9678, 0.7401, 0.7206], ["O", 0.6463, 0.9303, 0.8803], ["O", 0.5502, 0.0863, 0.6878], ["O", 0.7635, 0.1508, 0.707], ["Hf", 0.8481, 0.5947, 0.5484], ["O", 0.9725, 0.2695, 0.8286], ["O", 0.0644, 0.9109, 0.7068], ["O", 0.167, 0.1925, 0.8679], ["Hf", 0.4923, 0.004, 0.8112], ["O", 0.3556, 0.3512, 0.9813], ["N", 0.6618, 0.0948, 0.7939], ["Hf", 0.2091, 0.9026, 0.8867], ["O", 0.265, 0.9619, 0.9477], ["O", 0.094, 0.6196, 0.6931], ["Hf", 0.0567, 0.6308, 0.6255], ["O", 0.9249, 0.59, 0.8729], ["O", 0.9208, 0.4981, 0.6069], ["Hf", 0.7808, 0.2268, 0.8271], ["O", 0.196, 0.7419, 0.5015], ["O", 0.4157, 0.2854, 0.6869], ["O", 0.0208, 0.6595, 0.962], ["N", 0.8131, 0.6126, 0.686], ["O", 0.4368, 0.6394, 0.8724], ["O", 0.0786, 0.9815, 0.5981], ["N", 0.8907, 0.8483, 0.8352], ["Hf", 0.3669, 0.7576, 0.6402], ["O", 0.3242, 0.4975, 0.6971], ["O", 0.9838, 0.7169, 0.5672], ["O", 0.2787, 0.9621, 0.5495]]}, "definitions": "The barrier for holes is the channel's valence edge less the insulator's, and that for electrons is the insulator's conduction edge less the channel's. By our own rule, the glass's valence edge passes over one filled level for every 20 anions, which in oxides usually puts it 0.2 to 0.7 eV under the highest, and with nitrogen can put it further. Its conduction edge passes over up to as many empty levels that are spread over fewer than ten atoms.", "run_times": ["r²SCAN and HSE06 on the channel's crystal in our DFT code (8 atoms): 26 s on 16 vCPUs (Intel Xeon).", "melt, quench and vibrations of the glass with PET-MAD, 6 runs (99 atoms): 1,754 to 2,446 s each on 4 vCPUs (AMD EPYC).", "r²SCAN relaxation of the glass in our DFT code, 6 runs (99 atoms): 129 to 827 s each on 16 vCPUs (AMD EPYC, Intel Xeon).", "levels of the glass in our DFT code, once with HSE06 and twice with dielectric-dependent PBE0, 6 runs (99 atoms): 423 to 873 s each on 16 vCPUs (AMD EPYC, Intel Xeon).", "melt and quench of the insulator on the channel with PET-MAD, 10 runs (214 atoms): 579 to 1,509 s each on 16 vCPUs (AMD EPYC, Intel Xeon).", "r²SCAN relaxation of the stack in our DFT code, 10 runs (214 atoms): 140 to 484 s each on 16 vCPUs (AMD EPYC, Intel Xeon)."]}